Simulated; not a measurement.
{"formula": "InHfS2", "space_group": "R3m", "property": "Bader charges", "method": {"name": "r²SCAN, with Bader's analysis of the density", "program": "our DFT code", "known_error": "In our tests on over 100 crystals, our DFT code's and VASP's mean charges of an element differed by 0.01 e in the median, and by about 0.3 e at most, in perchlorates, where our DFT code's match a calculation with all the electrons."}, "notes": ["A Bader charge is not an oxidation state: in a salt it's usually smaller, and in an alloy it also counts how the atoms share the space.", "Our own script averages the atoms' charges, and gives any maximum of the density on a bond between two like atoms of a non-metal or metalloid to those atoms.", "Electrons between the atoms, as in an electride, count as an atom's unless the density has a maximum there.", "The values leave out spin–orbit coupling."], "structure": {"cell": {"a": 3.557, "c": 25.935}, "sites": [["In", "3a", 0, 0, 0], ["Hf", "3a", 0, 0, 0.1639], ["S", "3a", 0, 0, 0.5551], ["S", "3a", 0, 0, 0.7725]], "relaxed_in": "r²SCAN", "starting_structure": "a calculated one from the Alexandria database"}, "values": {"mean_charges_e": {"In": 0.36, "Hf": 2.12, "S": -1.24}, "mean_basin_volumes_Å3": {"In": 30.8, "Hf": 12.2, "S": 25.9}}, "ground_state": {"method": "r²SCAN", "program": "our DFT code", "energy_above_hull_meV_per_atom": 70, "magnetic_order": "none"}, "run_times": {"this_property": ["Our DFT code, r²SCAN single point with Bader charges (4 atoms, 2,700 k-points): 54 s on 4 vCPUs (Intel Xeon)."]}}